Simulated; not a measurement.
{"formula": "Au5Si2Bi2", "space_group": "P-1", "property": "orbital make-up of the electronic states", "method": {"name": "r²SCAN, with Löwdin's projections of the states", "program": "our DFT code", "known_error": "In our tests on 61 crystals, our DFT code and VASP agreed within 0.05 eV on a centre and 1 point on a share nine times in ten, but another choice of orbitals often changes a share by 10 to 60% of itself, and typically moves a centre by 0.1 eV, or by 0.3 for an early metal's d and 0.7 for a metal's p."}, "notes": ["Our DFT code projects the states on free atoms' orbitals, made orthogonal by Löwdin's method, and our own script averages over energy, so counts and shares are approximate.", "A shell's centre is the mean energy of the middle 80% of its filled states, over all its element's atoms, and its marks are the means around their 10% and 90% points. Its count includes its share of the bonds, so a formally empty shell has one too.", "Energies are from the Fermi level, and states are counted down to −12 eV, or −17 for Si 3p, Bi 6s and Bi 6p. A shell may have gaps between its marks, so its centre is a mean and needn't be a level. Weight in a distant band can pull a mark far out, and the centre too.", "Densities of states are of both spins, and are converged to about 5%, except beside narrow peaks and in dips. Those at the Fermi level are averaged over about 0.1 eV, so beside a steep edge they take in its tail.", "The rest of the states lies in shells that aren't named, such as most elements' outer s, or in no orbital, as between the atoms. Most metals' empty p shells aren't projected on, so their neighbours' counts and shares take in part of that weight.", "These states are calculated without spin–orbit coupling, which would split Au 5d and Bi 6p."], "caution": "The crystal's structure or ground state is in some doubt; see the notes after the results.", "values": {"filled_shells": {"Au 5d": {"electrons_per_atom": 9.6, "centre_eV": -5.03, "lower_mark_eV": -6.6, "upper_mark_eV": -3.4}, "Si 3p": {"electrons_per_atom": 2.9, "centre_eV": -3.98, "lower_mark_eV": -7.2, "upper_mark_eV": -0.6}, "Bi 6s": {"electrons_per_atom": 2.0, "centre_eV": -11.06, "lower_mark_eV": -12.5, "upper_mark_eV": -4.6}, "Bi 6p": {"electrons_per_atom": 3.2, "centre_eV": -3.33, "lower_mark_eV": -6.8, "upper_mark_eV": -0.6}}, "states_at_the_fermi_level_per_eV_per_atom": 0.3, "mean_states_per_eV_per_atom_in_ranges_from_the_fermi_level": {"−1.5 to 0 eV": 0.39, "−0.3 to 0 eV": 0.31, "0 to 0.3 eV": 0.33, "0 to 1.5 eV": 0.39}, "shares_at_the_fermi_level_percent": {"Bi 6p": 31, "Si 3p": 30, "Au 5d": 15, "Bi 6s": 1, "the rest": 22}, "states_at_the_fermi_level_per_eV_per_atom_of_its_element": {"Au 5d": 0.079, "Si 3p": 0.4, "Bi 6s": 0.019, "Bi 6p": 0.42}}, "structure": {"cell": {"a": 3.486, "b": 7.405, "c": 8.476, "alpha": 113.85, "beta": 100.89, "gamma": 90.99}, "sites": [["Au", "1a", 0, 0, 0], ["Au", "2i", 0.0646, 0.699, 0.1188], ["Au", "2i", 0.24, 0.7821, 0.481], ["Si", "2i", 0.1591, 0.0515, 0.3125], ["Bi", "2i", 0.4044, 0.5737, 0.7727]], "relaxed_in": "r²SCAN", "starting_structure": "a calculated one from the Alexandria database"}, "ground_state": {"method": "r²SCAN", "program": "our DFT code", "energy_above_hull_meV_per_atom": 92, "magnetic_order": "none"}, "notes_on_the_results": {"notes": ["Within 1.5 eV of the Fermi level the density of states, per eV and atom and averaged over about 0.1 eV, is highest (0.50) at −1.40 eV. Within 1.5 eV of the Fermi level it is lowest (0.30) at −0.05 eV.", "The remaining notes are on the crystal's structure and ground state.", "Started from a learned potential's guess instead, DFT relaxes the crystal into another form, with space group P-1 and 22.38 Å³ per atom, which is 17 meV per atom lower, and which the energy above the hull doesn't count."]}, "run_times": {"this_property": ["Our DFT code, r²SCAN single point with density of states (9 atoms, 300 k-points, 1,710-point k-mesh for the density of states): 56 s on 16 vCPUs (AMD EPYC)."]}}